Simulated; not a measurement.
{"formula": "Ba2PdPtGa6", "space_group": "R-3m", "property": "Bader charges", "method": {"name": "r²SCAN, with Bader's analysis of the density", "program": "our DFT code", "known_error": "In our tests on over 100 crystals, our DFT code's and VASP's mean charges of an element differed by 0.01 e in the median, and by about 0.3 e at most, in perchlorates, where our DFT code's match a calculation with all the electrons."}, "notes": ["A Bader charge is not an oxidation state: in a salt it's usually smaller, and in an alloy it also counts how the atoms share the space.", "Our own script averages the atoms' charges, and gives any maximum of the density on a bond between two like atoms of a non-metal or metalloid to those atoms.", "Electrons between the atoms, as in an electride, count as an atom's unless the density has a maximum there.", "The values leave out spin–orbit coupling."], "values": {"mean_charges_e": {"Ba": 1.24, "Pd": -0.94, "Pt": -1.34, "Ga": -0.03}, "mean_basin_volumes_Å3": {"Ba": 27.9, "Pd": 21.7, "Pt": 28.0, "Ga": 19.8}}, "structure": {"cell": {"a": 6.583, "c": 17.913}, "sites": [["Ba", "6c", 0, 0, 0.2046], ["Pd", "3a", 0, 0, 0], ["Pt", "3b", 0, 0, 0.5], ["Ga", "18h", 0.1323, 0.8677, 0.6165]], "relaxed_in": "r²SCAN", "starting_structure": "a calculated one from the Alexandria database"}, "ground_state": {"method": "r²SCAN", "program": "our DFT code", "energy_above_hull_meV_per_atom": 49, "magnetic_order": "none"}, "run_times": {"this_property": ["Our DFT code, r²SCAN single point with Bader charges (10 atoms, 432 k-points): 33 s on 4 vCPUs (AMD EPYC)."]}}